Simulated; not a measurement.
{"formula": "C20H12Cl2HgN2", "space_group": "P2/c", "property": "electric field gradients and quadrupole couplings", "method": {"name": "r²SCAN+rVV10", "program": "dft", "known_error": "These runs use's own PAW data, which differ from the ground state's."}, "notes": ["The gradients are for atoms at rest. Vzz is the tensor's principal value of largest size. A coupling is the size of eQVzz/h, for the isotope's tabulated quadrupole moment Q (Stone, IAEA, INDC(NDS)-0833, 2021). A site's number counts its element's sites in the structure's order.", "Spin–orbit coupling is left out, which can move the gradients at and beside Hg. In our tests it moved some heavy elements' by next to nothing, and Bi's in Bi₂Se₃ by over half.", "We haven't compared a gradient at Hg with measurement, so the known error doesn't cover it.", "Our tests had no ²H, and no ¹⁴N in a molecule. Where water or a CH₃, NH₃ or NH₄ group turns, a measured coupling is an average, and can be far smaller.", "The remaining notes are on the crystal's structure and ground state.", "The gap in r²SCAN+rVV10 is typically 20 to 30% too narrow, by our tests."], "structure": {"cell": {"a": 12.315, "b": 4.771, "c": 15.247, "beta": 98.98}, "sites": [["N", "4g", 0.1241, 0.2049, 0.1925], ["H", "4g", 0.0368, 0.2181, 0.0658], ["H", "4g", 0.1501, 0.1488, 0.5063], ["H", "4g", 0.2202, 0.1708, 0.3151], ["H", "4g", 0.3202, 0.1591, 0.9188], ["H", "4g", 0.3434, 0.197, 0.7665], ["H", "4g", 0.4283, 0.2068, 0.3532], ["Hg", "2e", 0, 0.5322, 0.25], ["C", "4g", 0.105, 0.1186, 0.108], ["C", "4g", 0.168, 0.0838, 0.575], ["C", "4g", 0.2086, 0.0935, 0.2473], ["C", "4g", 0.2561, 0.2035, 0.6322], ["C", "4g", 0.2763, 0.1091, 0.7203], ["C", "4g", 0.3222, 0.4107, 0.6014], ["C", "4g", 0.3778, 0.4119, 0.0728], ["C", "4g", 0.3992, 0.0883, 0.9532], ["C", "4g", 0.4395, 0.2055, 0.0366], ["C", "4g", 0.459, 0.1142, 0.4172], ["Cl", "4g", 0.1117, 0.3743, 0.8894]], "relaxed_in": "r²SCAN+rVV10", "starting_structure": "a measured one from the Crystallography Open Database"}, "values": {"sites": {"N": {"Vzz_1e21_V_per_m2": -6.92, "asymmetry": 0.22, "isotope": "14N", "quadrupole_coupling_size_MHz": 3.42, "highest_NQR_line_MHz": 2.75}, "H1": {"Vzz_1e21_V_per_m2": 2.65, "asymmetry": 0.07, "isotope": "2H", "quadrupole_coupling_size_MHz": 0.183, "highest_NQR_line_MHz": 0.141}, "H2": {"Vzz_1e21_V_per_m2": 2.71, "asymmetry": 0.07, "isotope": "2H", "quadrupole_coupling_size_MHz": 0.187, "highest_NQR_line_MHz": 0.144}, "H3": {"Vzz_1e21_V_per_m2": 2.64, "asymmetry": 0.09, "isotope": "2H", "quadrupole_coupling_size_MHz": 0.182, "highest_NQR_line_MHz": 0.141}, "H4": {"Vzz_1e21_V_per_m2": 2.66, "asymmetry": 0.07, "isotope": "2H", "quadrupole_coupling_size_MHz": 0.184, "highest_NQR_line_MHz": 0.141}, "H5": {"Vzz_1e21_V_per_m2": 2.77, "asymmetry": 0.07, "isotope": "2H", "quadrupole_coupling_size_MHz": 0.192, "highest_NQR_line_MHz": 0.147}, "H6": {"Vzz_1e21_V_per_m2": 2.76, "asymmetry": 0.07, "isotope": "2H", "quadrupole_coupling_size_MHz": 0.191, "highest_NQR_line_MHz": 0.146}, "Hg": {"Vzz_1e21_V_per_m2": -31.4, "asymmetry": 0.3, "Vzz_axis": "towards a neighbouring Cl", "isotope": "201Hg", "quadrupole_coupling_size_MHz": 294, "highest_NQR_line_MHz": 149}, "C1": {"Vzz_1e21_V_per_m2": 3.49, "asymmetry": 0.67}, "C2": {"Vzz_1e21_V_per_m2": 3.1, "asymmetry": 0.21}, "C3": {"Vzz_1e21_V_per_m2": 3.3, "asymmetry": 0.65}, "C4": {"Vzz_1e21_V_per_m2": 3.08, "asymmetry": 0.58}, "C5": {"Vzz_1e21_V_per_m2": 2.77, "asymmetry": 0.2}, "C6": {"Vzz_1e21_V_per_m2": -2.52, "asymmetry": 0.04}, "C7": {"Vzz_1e21_V_per_m2": -2.83, "asymmetry": 0.3}, "C8": {"Vzz_1e21_V_per_m2": 3.22, "asymmetry": 0.21}, "C9": {"Vzz_1e21_V_per_m2": 2.33, "asymmetry": 0.76}, "C10": {"Vzz_1e21_V_per_m2": 3.05, "asymmetry": 0.24}, "Cl": {"Vzz_1e21_V_per_m2": 19.4, "asymmetry": 0.03, "isotope": "35Cl", "quadrupole_coupling_size_MHz": 38.3, "highest_NQR_line_MHz": 19.2}}}, "ground_state": {"method": "r²SCAN+rVV10", "program": "dft", "energy_above_hull_meV_per_atom": 339, "magnetic_order": "none"}, "run_times": {"this_property": ["r²SCAN+rVV10 single point with electric field gradients (74 atoms, 48 k-points): 2.3 min on 4 vCPUs (Intel Xeon)."]}}